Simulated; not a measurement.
{"formula": "Ti2GeSi3", "space_group": "C222_1", "property": "barrier to an atom's migration", "of": {"atom": "Si", "mechanism": "interstitial", "path": "the easiest"}, "method": {"name": "r²SCAN in a supercell, on paths from nudged elastic bands in the learned potential PET-MAD", "program": "The DFT code, with UPET 0.3.1 and ASE 3.30 for the paths", "known_error": "For self-interstitials in our tests, plain r²SCAN was within 0.06 eV of the measured barrier in four pure metals, and 0.8 eV above it in platinum."}, "notes": ["The barrier is the least energy, above the lowest form of one isolated interstitial, at which the hops that were found join into an endless path. The energy to make the interstitial, its binding to other defects, and zero-point motion are left out.", "The supercell has 48 atoms and repeats every 9.6 Å, with the crystal's lattice held. The interstitial is neutral, since the crystal is a metal.", "The potential's own values, the hops' lengths and the size corrections come from structures that the learned potential PET-MAD relaxed and DFT didn't. The potential was trained on r²SCAN.", "Each energy has its own size correction, for the strain between the defect and its periodic copies, which the potential finds in a cell of 288 atoms.", "An element's sites are numbered in the order in which the structure lists them.", "Fixed settings of the search for hops, unless a run says otherwise: BFGS relaxes the defect's forms to 0.015 eV/Å or for 150 steps, whichever comes first. A band starts with 5 to 9 images between its ends, and has springs of 1 eV/Å² and the improved tangent. FIRE moves it to 0.3 eV/Å or for 25 steps, and then, with its top image climbing and looser limits for the others, to 0.04 eV/Å or for 80 steps. A band that passes a resting place is split there. A top image that hasn't settled is then moved on its own, by BFGS. A hop is given up if its ends relax to other places, if over 0.12 eV/Å is left on its top image, or if an atom jumps over 2.2 Å between images. In a larger cell BFGS relaxes each form and saddle to 0.01 eV/Å or for 110 steps, with a saddle kept from moving along its band. Any band still running 120 minutes into the search is stopped, and so is any relaxation at 180 minutes.", "Fixed settings of DFT's correction of a hop: it takes up to 10 quasi-Newton steps, which start from the potential's force constants and move no atom over 0.2 Å. They end once the next is predicted to change the energy by under 0.02 eV, or 0.06 after the last that is allowed, and that change is added. A saddle whose first forces reach 0.15 eV/Å (rms) is also tested by a step off it, if any step is left."], "caution": "Some of these results are doubtful; see the notes after them.", "structure": {"cell": {"a": 4.843, "b": 8.335, "c": 8.581}, "sites": [["Ti", "4a", 0.2472, 0, 0], ["Ti", "4b", 0, 0.751, 0.25], ["Ge", "4b", 0, 0.4146, 0.25], ["Si", "4b", 0, 0.0873, 0.25], ["Si", "8c", 0.244, 0.1638, 0.4968]], "relaxed_in": "r²SCAN", "starting_structure": "an ordered model of a disordered alloy, made by putting other elements into a structure from the Materials Project or the Crystallography Open Database and relaxing it with the learned potential PET-OMat"}, "values": {"barrier_eV": 0.06, "path_crosses_the_crystal": "along a", "hops_calculated_in_DFT": [{"between": "form A and form B", "length_Å": 0.91, "saddle_above_the_lowest_form_eV": 0.06}, {"between": "form A and form B", "length_Å": 0.92, "saddle_above_the_lowest_form_eV": 0.06}], "energy_above_the_lowest_form_eV": {"form A": 0.0, "form B": 0.05, "form C": 0.08}, "neighbours_of_the_atom_that_moves_farthest": {"at_the_limiting_saddle": "2 Si at 2.22 to 2.44 Å, 1 Ge at 2.35 Å and 4 Ti at 2.47 to 2.76 Å", "nearest_other_atom_there": "Si at 2.75 Å", "nearest_Si_when_it_is_on_its_lattice_site": "4 at 2.51 to 2.82 Å"}, "size_correction_in_the_barrier_eV": -0.01, "by_the_learned_potential_alone": {"barrier_eV": 0.06, "energies_along_the_limiting_hop_without_size_correction_eV": [0.0, 0.01, 0.04, 0.06, 0.07, 0.06, 0.05], "limiting_hop_bows_by_Å": 0.0}}, "ground_state": {"method": "r²SCAN", "program": "dft", "energy_above_hull_meV_per_atom": 65, "magnetic_order": "none"}, "notes_on_the_results": {"notes": ["As the potential relaxes it, without DFT, the interstitial can rest in several forms. Form A is a pair of Si atoms 2.25 Å apart, in place of one on a site of Si2. Form B, which is 0.04 eV higher, is spread out, with 3 Si atoms off their sites in place of 2, whose sites span 2.82 Å. Form C, which is 0.09 eV higher, is a pair of Si atoms 2.26 Å apart, in place of one on a site of Si1. Form D, which is 0.19 eV higher, is at (0.22, 0.52, 0.84), with 3 Si at 2.22 to 2.32 Å and 1 Ge at 2.32 Å (1 atom of Ge has moved 1.1 Å).", "On the potential's interstitial and saddle, r²SCAN found forces of 0.12 eV/Å (rms). Relaxing them in r²SCAN moved atoms by up to 0.04 Å. That took 1 step for the interstitial and 1 step for the saddle.", "Joining hops into one network in all three directions takes 0.37 eV, by a calculation that rests partly on structures which only the potential relaxed.", "In the supercell the potential has 0.07 eV for the saddle that limits its own easiest path, and on the same structures, with no atom moved, a second potential, PET-OMat, has 0.10 eV.", "The search follows a limited number of forms and hops, and can miss a lower path. Of 40 candidate hops, 27 were followed to a saddle, and 8 of those proved to be several hops in a row."]}, "run_times": {"this_property": ["The learned potential PET-MAD, relaxations and nudged elastic bands for an interstitial's hops (49 atoms, at least 27 paths, minima and saddles relaxed again with 289 atoms): 28 min on 16 vCPUs (Intel Xeon).", "The learned potential PET-MAD, finite-difference Hessian to precondition DFT's steps, 5 runs (49 atoms): 41 to 49 s each on 4 vCPUs (AMD EPYC), summing to 3.9 min.", "r²SCAN single point, 10 runs (49 atoms, 105 k-points): 70 s to 1.7 min each on 16 vCPUs (AMD EPYC), summing to 15 min.", "Together these used 12 vCPU-hours."]}}